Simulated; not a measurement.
{"conductor": "Re (hcp)", "space_group": "P6_3/mmc (194)", "shape": "a free-standing wire along [2-1-10]", "atoms_in_the_bare_cut's_repeat": "Re14", "nominal_diameter_nm_at_r²SCAN's_lattice": 0.97, "series": ["The wires of Re (hcp) along [2-1-10]"], "about": "The ballistic conductance counts the channels that are open along the current, with the atoms at rest. It's the most that this perfect periodic structure could pass, with ideal contacts, and isn't a resistivity: a real line conducts far less once it's longer than a mean free path, and roughness can scatter its surface's states most.", "method": "Plane-wave PAW DFT in VASP, in r²SCAN, PBEsol, RPBE and PBEsol+SOC, at 450 eV, with the datasets Re, about 11 Å of vacuum and no dipole correction. The structure is r²SCAN's, and in PBEsol and RPBE it's scaled evenly to that method's own bulk volume, without being relaxed again. PBEsol+SOC adds spin–orbit coupling to PBEsol's converged potential, without further self-consistency. The self-consistent run, which gives the work function, has a Gaussian smearing of 0.06 eV, and k-points that span 60 Å or more. In its fixed potential we took the bands and their slopes at 69 k-points in r²SCAN, on a mesh that is 3 times as fine near the Fermi level. Our own script then continued each level linearly across its cell of that mesh, found the chemical potential at 300 K, and averaged the number of open channels over the electrons' energies. The bulk's values are calculated likewise, along the same direction. The nominal diameter and cross-section are those of a cylinder that holds the conductor's atoms at the bulk's mean volume for an atom. The excess energy is at 0 K, over as much of the bulk crystal as its atoms make. 1 fΩ m² is 10⁻¹⁵ Ω m², and one quantum is 77.5 µS.", "structure_found_by": "Of the round cuts of about this diameter through the crystal, we took the one that breaks the fewest bonds for its girth, by a count of bonds and not by DFT. It keeps r²SCAN's bulk lattice along its axis, in the shortest repeat. PBEsol relaxed all its atoms, both as cut and from a shaken start with no symmetry. The shaken one ended no lower, to within 6 meV, so r²SCAN then relaxed the other. Longer repeats and other packings weren't searched, so it needn't be the lowest form, and a real wire might reconstruct or break up. r²SCAN's relaxation has 0.1 eV of smearing, and k-points that span 80 Å or more. With those it also tried a start with parallel moments and one with mixed signs. No moment of 0.1 μB stayed that lowers the cell by 3 meV, so the final runs start with no spin. r²SCAN was also searched again with its final run's settings, from parallel and mixed moments, and the lowest settled state is taken if it's over 3 meV lower, in that method alone and with no further relaxation.", "tests": "Our sums gave free electrons' exact conductance within 1% in one, two and three dimensions, but they can miscount at a node or a small gap, usually upwards, unless the mesh there is very fine. Several metals' bulk conductances are within about 1% of those that a second code, our DFT code, gave by another method, and CoSi's and CuAl2's within 3%. A finer mesh moved most tested bulks' by at most about 1%. In six wires, of Cu, Ru, Mo, NiAl, CoSi and NbAs, a cutoff of 600 eV, 5 Å more vacuum or denser k-points in the self-consistent run moved r²SCAN's conductance by at most 1.3%, its excess energy by 0.2% and its work function by 0.09 eV (2%). Two other settings matter more. ", "lab_check": "The conductance hasn't been checked against measurements. The work functions missed our check, on 24 clean faces of ten elements, in films of 1.5 nm or more, against Derry, Kern and Worth's recommended values (as arXiv:1902.07811 quotes them). On average r²SCAN's were 0.28 eV (5.9%) off, PBEsol's 0.20 eV (4.2%) and RPBE's 0.41 eV (8.7%), mostly too low, where our mark was 5%. Their changes between faces were 38 to 43% off, against a mark of 35%, though about 89% had the right sign.", "results": {"r²SCAN": {"ballistic_conductance_along": {"[2-1-10]": {"in_quanta_of_2e2_over_h": 13.1, "per_area_of_the_cross_section_per_fOhm_m2": 1.36, "the_bulk's_per_fOhm_m2": 1.11, "over_the_bulk's": 1.22, "quanta_with_the_chemical_potential_shifted_by_eV": {"-0.2": 12.7, "-0.1": 12.8, "+0.1": 12.6, "+0.2": 12.6}, "conductivity_over_the_bulk's_if_all_states_had_one_lifetime": 1.11}}, "density_of_states_at_the_chemical_potential_per_eV_and_atom_of_the_conductor": 0.832, "the_bulk's_density_of_states": 0.708, "work_function_eV": 4.66, "excess_energy_eV_per_atom": 1.302, "excess_energy_per_nominal_surface_J_m2": 3.46}, "PBEsol": {"lengths_scaled_by": 0.9967, "ballistic_conductance_along": {"[2-1-10]": {"in_quanta_of_2e2_over_h": 13.3, "per_area_of_the_cross_section_per_fOhm_m2": 1.39, "the_bulk's_per_fOhm_m2": 1.16, "over_the_bulk's": 1.2, "quanta_with_the_chemical_potential_shifted_by_eV": {"-0.2": 13.2, "-0.1": 13.3, "+0.1": 13.5, "+0.2": 13.6}, "conductivity_over_the_bulk's_if_all_states_had_one_lifetime": 1.13}}, "density_of_states_at_the_chemical_potential_per_eV_and_atom_of_the_conductor": 0.865, "the_bulk's_density_of_states": 0.742, "work_function_eV": 4.73, "excess_energy_eV_per_atom": 1.362, "excess_energy_per_nominal_surface_J_m2": 3.64}, "RPBE": {"lengths_scaled_by": 1.0086, "ballistic_conductance_along": {"[2-1-10]": {"in_quanta_of_2e2_over_h": 13.1, "per_area_of_the_cross_section_per_fOhm_m2": 1.34, "the_bulk's_per_fOhm_m2": 1.1, "over_the_bulk's": 1.21, "quanta_with_the_chemical_potential_shifted_by_eV": {"-0.2": 12.7, "-0.1": 13.0, "+0.1": 13.0, "+0.2": 13.1}, "conductivity_over_the_bulk's_if_all_states_had_one_lifetime": 1.12}}, "density_of_states_at_the_chemical_potential_per_eV_and_atom_of_the_conductor": 0.898, "the_bulk's_density_of_states": 0.775, "work_function_eV": 4.5, "excess_energy_eV_per_atom": 1.16, "excess_energy_per_nominal_surface_J_m2": 3.03}, "PBEsol+SOC": {"lengths_scaled_by": 0.9967, "ballistic_conductance_along": {"[2-1-10]": {"in_quanta_of_2e2_over_h": 11.9, "per_area_of_the_cross_section_per_fOhm_m2": 1.25, "the_bulk's_per_fOhm_m2": 0.973, "over_the_bulk's": 1.28, "quanta_with_the_chemical_potential_shifted_by_eV": {"-0.2": 12.5, "-0.1": 11.6, "+0.1": 12.5, "+0.2": 11.9}, "conductivity_over_the_bulk's_if_all_states_had_one_lifetime": 1.22}}, "density_of_states_at_the_chemical_potential_per_eV_and_atom_of_the_conductor": 0.816, "the_bulk's_density_of_states": 0.667}}, "agreement_on_the_conductance_per_area": {"[2-1-10]": {"range_across_methods_as_percent_of_their_mean": 11, "it_is": "above the bulk's in every method"}}, "inside_the_wire": {"about": "In r²SCAN. The shares of the conductance along [2-1-10] weigh each state by its projections on the atoms' spheres, which favour d orbitals.", "a_bond_joins_atoms_of_the_ideal_cut_within_A": 3.29, "percent_of_the_bulk's_bonds_lost": 25, "mean_change_in_a_bond's_length_percent": -2.3, "widest_distance_across_between_nuclei_A": 8.8, "percent_of_atoms_that_lost_a_bond": 71, "percent_of_the_conductance_on_those": 83}, "structure_in_r²SCAN": {"repeat_A": [[2.7583, 0.0, 0.0]], "currents'_directions": {"[2-1-10]": [1.0, 0.0, 0.0]}, "atoms_A": [["Re", 1.379, 4.236, 7.593], ["Re", 1.379, 5.864, 9.9], ["Re", 0.0, 6.638, 7.622], ["Re", 0.0, 3.462, 9.872], ["Re", 0.0, 8.169, 9.864], ["Re", 0.0, 1.931, 7.63], ["Re", 1.379, 5.816, 5.539], ["Re", 1.379, 4.284, 11.955], ["Re", 0.0, 3.421, 5.583], ["Re", 0.0, 6.679, 11.91], ["Re", 1.379, 8.88, 7.676], ["Re", 1.379, 1.22, 9.818], ["Re", 0.0, 8.12, 5.621], ["Re", 0.0, 1.98, 11.872]]}, "run_times": ["r²SCAN relaxation of a bulk crystal, in VASP, 2 runs (2 atoms): 23 to 32 s each on 16 vCPUs (AMD EPYC).", "r²SCAN bands of a bulk crystal, in VASP (2 atoms): 216 s on 16 vCPUs (AMD EPYC).", "PBEsol relaxation of a bulk crystal, in VASP, 2 runs (2 atoms): 10 to 29 s each on 16 vCPUs (AMD EPYC).", "PBEsol bands of a bulk crystal, in VASP (2 atoms): 91 s on 16 vCPUs (Intel Xeon).", "RPBE relaxation of a bulk crystal, in VASP, 2 runs (2 atoms): 10 to 31 s each on 16 vCPUs (AMD EPYC, Intel Xeon).", "RPBE bands of a bulk crystal, in VASP (2 atoms): 67 s on 16 vCPUs (AMD EPYC).", "PBEsol bands with spin–orbit coupling of a bulk crystal, in VASP (2 atoms): 320 s on 16 vCPUs (Intel Xeon).", "PBEsol relaxation of a wire, in VASP, 2 runs (14 atoms): 142 to 283 s each on 32 vCPUs (AMD EPYC, Intel Xeon).", "r²SCAN relaxation of a wire, in VASP (14 atoms): 376 s on 32 vCPUs (Intel Xeon).", "r²SCAN single point of a wire, in VASP, 4 runs (14 atoms): 507 to 828 s each on 32 vCPUs (AMD EPYC, Intel Xeon).", "r²SCAN bands of a wire, in VASP (14 atoms): 1,118 s on 32 vCPUs (AMD EPYC).", "r²SCAN single point of a bulk crystal, in VASP (2 atoms): 64 s on 16 vCPUs (AMD EPYC).", "PBEsol bands of a wire, in VASP (14 atoms): 677 s on 32 vCPUs (AMD EPYC).", "PBEsol single point of a bulk crystal, in VASP (2 atoms): 40 s on 16 vCPUs (Intel Xeon).", "RPBE bands of a wire, in VASP (14 atoms): 679 s on 32 vCPUs (Intel Xeon).", "RPBE single point of a bulk crystal, in VASP (2 atoms): 59 s on 16 vCPUs (AMD EPYC).", "PBEsol bands with spin–orbit coupling of a wire, in VASP (14 atoms): 4,237 s on 32 vCPUs (AMD EPYC)."]}